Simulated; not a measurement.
{"formula": "AgScO2", "space_group": "R-3m", "property": "dielectric response", "method": {"name": "r²SCAN perturbation theory, at 0 K", "program": "dft", "known_error": "In our tests against measurements, in r²SCAN, electronic permittivities over 5, in transition metals' compounds, were typically 16% too high (12 crystals), and static ones under 20 in those compounds were 13% off (10, mostly measured at room temperature)."}, "notes": ["The indices and the reflectance, at normal incidence, hold well below the gap and above the vibrations, and the polarisability is by Clausius and Mossotti's relation. A single permittivity is a mean over directions, and the single index and the reflectance follow from the mean electronic permittivity. The principal indices are listed lowest first, and the birefringence is their spread.", "Tensors have x along a and y in the plane of a and b, and a Born tensor is that of the atom at its site's listed position, with a row for each direction of the field.", "The listed frequencies are harmonic, at Γ and transverse, with each degenerate set given once. Stability away from Γ wasn't calculated.", "The remaining notes are on the crystal's structure and ground state.", "r²SCAN puts Cu's and Ag's filled d levels too high, so such a compound's gap is typically 0.8 to 1.5 eV too narrow, and can close."], "structure": {"cell": {"a": 3.204, "c": 18.604}, "sites": [["Ag", "3a", 0, 0, 0], ["Sc", "3b", 0, 0, 0.5], ["O", "6c", 0, 0, 0.1116]], "relaxed_in": "r²SCAN", "starting_structure": "a calculated one from the Materials Project"}, "values": {"static_permittivity": 12.2, "electronic_permittivity": 5.38, "ionic_permittivity": 6.85, "refractive_index": 2.32, "principal_refractive_indices": [2.258, 2.349, 2.349], "birefringence": 0.092, "reflectance_below_the_gap": 0.158, "electronic_polarisability_Å3_per_formula_unit": 7.81, "static_permittivity_tensor": [[14.1, 0, 0], [0, 14.1, 0], [0, 0, 8.42]], "electronic_permittivity_tensor": [[5.52, 0, 0], [0, 5.52, 0], [0, 0, 5.1]], "born_charges_e": [{"site": "Ag", "mean": 0.97, "tensor": [[0.54, 0, 0], [0, 0.54, 0], [0, 0, 1.82]]}, {"site": "Sc", "mean": 3.93, "tensor": [[4.29, 0, 0], [0, 4.29, 0], [0, 0, 3.21]]}, {"site": "O", "mean": -2.45, "tensor": [[-2.42, 0, 0], [0, -2.42, 0], [0, 0, -2.52]]}], "infrared_active_frequencies_cm-1": [93, 310, 344, 540], "permittivity_that_each_adds": [0.0, 0.05, 5.74, 1.06], "other_optical_frequencies_cm-1": [389, 640], "highest_polar_longitudinal_frequency_cm-1": 689}, "ground_state": {"method": "r²SCAN", "program": "dft", "energy_above_hull_meV_per_atom": 0, "magnetic_order": "none"}, "notes_on_the_results": {"notes": ["Of the 6.85 that the ions add to the mean permittivity, 5.74 comes from the vibration at 344 cm⁻¹ (kinetic energy 64% O and 36% Sc) and 1.06 from that at 540 cm⁻¹ (80% O and 14% Sc). The polar vibrations' mean frequency, weighted by what each adds and taken over inverse squares, is 361 cm⁻¹.", "The lowest optical vibration's kinetic energy is 41% Ag, 40% Sc and 19% O, and the highest one's 100% O.", "The structure's symmetry forbids piezoelectricity."]}, "run_times": {"this_property": ["r²SCAN DFPT Γ-point phonons, permittivity and Born charges with their ground state (4 atoms, 196 k-points, 256-point k-mesh for the field's response in a reduced basis): 2.3 min on 4 vCPUs (AMD EPYC)."]}}